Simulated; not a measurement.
{"formula": "MgSe", "space_group": "F-43m", "property": "point defect", "of": {"defect": "O on Se's site"}, "method": {"name": "r²SCAN+rVV10 supercell at one k-point, searched from several starting structures in PBEsol, corrected for its size, and set against HSE06's band edges", "program": "VASP 6.6.1, with our DFT code for the band edges and the permittivity, and pydefect 0.10.1 for the correction", "known_error": "This sort of defect wasn't checked systematically, but donors' levels deeper than 0.1 eV were 0.4 eV from measured ones on average, and anion vacancies' 0.6 eV, and localised holes were up to 0.8 eV too deep; formation energies were 0.5 eV off for Schottky and Frenkel pairs, nearly all in halides, and a like calculation of neutral oxygen vacancies was 0.8 eV off."}, "notes": ["Charges from +2 to −2 were calculated, in a supercell of 54 atoms whose images lie 12.6 Å apart. There, at one mean-value k-point, away from Γ, VASP relaxed 16 defect structures with PBEsol, and then, with r²SCAN+rVV10, the best at each charge that the defect held. A relaxation stops, often at its first step in the second functional, once it is predicted to gain under 4 meV more in the first or 8 meV in the second, and that gain is counted. One that runs out of steps may have up to 50 meV left. The size correction (after Kumagai and Oba) uses a static permittivity of 6.6.", "O₂ is taken as no richer than at 1000 K and 1 bar, and all else is at 0 K.", "An electron that might trap itself beside it wasn't sought. Only the nearest neighbours are listed, so longer bonds may be left out. HSE06 often makes so wide a gap too narrow, by a few tenths of an eV or, in the widest, by over 2 eV, so levels may lie further from one edge or both than is given, and one just inside the true gap may be missed. The edges' error also passes into the formation energies of charged states, and of those with a shallow or localised carrier.", "The remaining notes are on the crystal's structure and ground state.", "The gap in r²SCAN+rVV10 is typically 20 to 30% too narrow, by our tests."], "caution": "Some of these results are doubtful; see the notes after them.", "values": {"host_band_gap_eV": 3.67, "stable_charges": [1, 0], "transition_levels": [{"charges": "+1/0", "above_valence_band_eV": 0.32, "below_conduction_band_eV": 3.34}], "formation_energy_with_fermi_level_at_valence_band_top_eV": {"+1": 1.28, "0": 1.61, "-1": 5.55}, "formation_energy_with_fermi_level_in_mid_gap_eV": 1.61, "growth_for_these_energies": {"favours_the_defect": "most", "chemical_potentials_from_elements_at_0_K_eV": {"O": -3.27, "Se": -0.11}, "in_equilibrium_with": ["solid MgO from the Materials Project"]}, "unpaired_electrons": {"+1": 1, "0": 0}, "capture_of_a_carrier": {"charge_before": 1, "captures": "electron", "zero_phonon_line_eV": 3.34, "relaxation_energy_eV": 0.49, "mean_phonon_energy_meV": 31, "huang_rhys_factor": 15.7, "classical_barrier_to_nonradiative_capture_eV": 4.15, "emission_peak_if_radiative_eV": 2.85, "emission_width_at_300_K_eV": 0.4}}, "structure": {"cell": {"a": 5.928}, "sites": [["Mg", "4a", 0, 0, 0], ["Se", "4c", 0.25, 0.25, 0.25]], "relaxed_in": "r²SCAN+rVV10", "starting_structure": "a calculated one from the Open Quantum Materials Database"}, "ground_state": {"method": "r²SCAN+rVV10", "program": "our DFT code", "energy_above_hull_meV_per_atom": 24, "magnetic_order": "none"}, "notes_on_the_results": {"notes": ["Aligned by the mean electrostatic potential, HSE06's valence-band top lies 0.34 eV below r²SCAN+rVV10's, and its conduction-band bottom 0.03 eV above r²SCAN+rVV10's, whose gap is 3.30 eV with the supercell's settings. Unless it is said below, a deep level stays put while those edges move, so its depth changes by that edge's shift.", "At the level (+1/0) the hole is localised on a pair of Se that were 4.13 Å apart, though it is at the point of spreading. Its energy is taken from the orbital that it empties, in the distorted cell with that orbital filled, since r²SCAN would spread it out, and moves with the valence-band top from r²SCAN to HSE06. No negative state was found to be stable in the gap (though the crossing (0/−1) lies only 0.28 eV inside the conduction band).", "At a charge of 0, it has 4 Mg at 2.11 Å, where Se had 4 Mg at 2.57 Å. At a charge of +1 the defect has the localised hole. It is shared by two Se, which close from 4.13 to 3.91 Å and hold 46% and 28% of its orbital.", "At a charge of +1 the defect can capture an electron from the conduction-band bottom, which frees 3.34 eV. The atoms then move, by 2.7 amu^½ Å in mass-weighted distance, and give 0.49 eV to phonons, so the emission peaks at 2.85 eV. Of that relaxation, 0.12 eV is the correction for the cell's size, mostly for the ions' polarisation beyond it. The motion and its forces are only those within the cell. By the forces that set off that motion, the phonons' mean energy is 31 meV, and so the Huang–Rhys factor is 16. That makes the band 0.29 eV wide at half its height in the cold, and 0.40 eV at 300 K. The two states' parabolas cross 4.1 eV up, which is the classical barrier to capture without light. Any error in HSE06's gap passes into these energies. Stiff modes rule the phonons' mean energy, so the Huang–Rhys factor is a lower bound. In our tests in GaN, this method's emission peaks were 0.15 to 0.9 eV too low.", "With the Fermi level at the valence-band top, the formation energy is 3.02 eV at a charge of +2 and 10.14 eV at −2. By these runs those charges are never stable, and in a larger cell the defect may not keep them.", "The remaining notes are on the crystal's structure and ground state.", "The crystal lies 24 meV per atom above another structure of this formula, a measured one (COD 9008673) in space group Fm-3m."]}, "run_times": {"this_property": ["Our DFT code, r²SCAN single point, 2 runs (2 atoms): 3 s (9×9×9 k-mesh) and 4 s (6×6×6 k-mesh) on 4 vCPUs (AMD EPYC).", "Our DFT code, r²SCAN single point with band energies, 2 runs (2 atoms, 6×6×6 k-mesh): 3 s (bands at 45 k-points) and 5 s (bands at 2 k-points) on 4 vCPUs (AMD EPYC).", "Our DFT code, HSE06 single point with band energies (2 atoms, 5×5×5 k-mesh, bands at 2 k-points): 7 s on 16 vCPUs (AMD EPYC).", "Our DFT code, r²SCAN single point with band energies (2 atoms, 7×7×7 k-mesh, bands at 4 k-points): 3 s on 4 vCPUs (Intel Xeon 6975P-C).", "Our DFT code, r²SCAN DFPT Γ-point phonons, permittivity and Born charges with their ground state (2 atoms, 6×6×6 k-mesh, further k-points of its own for the field's response): 8 s on 4 vCPUs (Intel Xeon Platinum 8488C).", "pydefect, finite-size charge corrections, 19 runs: 2 to 3 s each on 4 vCPUs (AMD EPYC), summing to 44 s.", "Its runs, timed or not, include those on the perfect crystal, and any on an element, but not those behind its hull of competing phases."]}}